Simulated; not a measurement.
{"formula": "Mg3Rh3Bi", "space_group": "R-3m", "property": "orbital make-up of the electronic states", "method": {"name": "r²SCAN, with Löwdin's projections of the states", "program": "our DFT code", "known_error": "In our tests on 61 crystals, our DFT code and VASP agreed within 0.05 eV on a centre and 1 point on a share nine times in ten, but another choice of orbitals often changes a share by 10 to 60% of itself, and typically moves a centre by 0.1 eV, or by 0.3 for an early metal's d and 0.7 for a metal's p."}, "notes": ["Our DFT code projects the states on free atoms' orbitals, made orthogonal by Löwdin's method, and our own script averages over energy, so counts and shares are approximate.", "A shell's centre is the mean energy of the middle 80% of its filled states, over all its element's atoms, and its marks are the means around their 10% and 90% points. Its count includes its share of the bonds, so a formally empty shell has one too.", "Energies are from the Fermi level, and states are counted down to −12 eV, or −17 for Bi 6s and Bi 6p. A shell may have gaps between its marks, so its centre is a mean and needn't be a level. Weight in a distant band can pull a mark far out, and the centre too.", "Densities of states are of both spins, and are converged to about 5%, except beside narrow peaks and in dips. Those at the Fermi level are averaged over about 0.1 eV, so beside a steep edge they take in its tail.", "The rest of the states lies in shells that aren't named, such as most elements' outer s, or in no orbital, as between the atoms. Most metals' empty p shells aren't projected on, so their neighbours' counts and shares take in part of that weight.", "These states are calculated without spin–orbit coupling, which would split Bi 6p."], "values": {"filled_shells": {"Rh 4d": {"electrons_per_atom": 8.8, "centre_eV": -2.57, "lower_mark_eV": -4.2, "upper_mark_eV": -1.5}, "Bi 6s": {"electrons_per_atom": 1.7, "centre_eV": -12.37, "lower_mark_eV": -12.7, "upper_mark_eV": -8.4}, "Bi 6p": {"electrons_per_atom": 3.6, "centre_eV": -4.41, "lower_mark_eV": -6.3, "upper_mark_eV": -1.3}}, "states_at_the_fermi_level_per_eV_per_atom": 0.49, "mean_states_per_eV_per_atom_in_ranges_from_the_fermi_level": {"−1.5 to 0 eV": 0.34, "−0.3 to 0 eV": 0.28, "0 to 0.3 eV": 0.63, "0 to 1.5 eV": 0.45}, "shares_at_the_fermi_level_percent": {"Rh 4d": 56, "Bi 6p": 10, "Bi 6s": 3, "the rest": 31}, "states_at_the_fermi_level_per_eV_per_atom_of_its_element": {"Rh 4d": 0.65, "Bi 6s": 0.098, "Bi 6p": 0.34}}, "structure": {"cell": {"a": 8.907, "c": 5.408}, "sites": [["Mg", "9d", 0.5, 0, 0.5], ["Rh", "9e", 0.5, 0, 0], ["Bi", "3b", 0, 0, 0.5]], "relaxed_in": "r²SCAN", "starting_structure": "a calculated one from the Alexandria database"}, "ground_state": {"method": "r²SCAN", "program": "our DFT code", "energy_above_hull_meV_per_atom": 41, "magnetic_order": "none"}, "notes_on_the_results": {"notes": ["Within 1.5 eV of the Fermi level the density of states, per eV and atom and averaged over about 0.1 eV, is highest (1.06) at the lower end of that range. Within 1.5 eV of the Fermi level it is lowest (0.15) at −0.45 eV."]}, "run_times": {"this_property": ["Our DFT code, r²SCAN single point with density of states (7 atoms, 8×8×8 k-mesh, 15×15×15 k-mesh for the density of states): 14 s on 16 vCPUs (AMD EPYC)."]}}